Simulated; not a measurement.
{"formula": "Ti6Ga2C", "space_group": "P4/mmm", "property": "phonon spectrum", "method": {"name": "harmonic phonons by finite displacements in r²SCAN", "program": "Our DFT code for the forces and phonopy 4.13 for the interpolation, with our own scripts for the force constants and sums", "known_error": "In our tests of r²SCAN, 11 of 136 crystals with a measured structure had an imaginary mode, and in 7 crystals whose lowest mode was at 20i to 73i cm⁻¹, VASP's lay within 9 cm⁻¹ of it."}, "notes": ["The force constants are from frozen waves at 8 distinct wavevectors, on a superlattice that is at least 11 Å across. The softest waves were calculated again with more k-points.", "The electrons are smeared by 0.15 eV, which weakens any anomaly that comes from the Fermi surface.", "The zone's boundary is listed only where a wave doubles the cell.", "The k-points can move a metal's low modes far: in our tests a denser mesh raised one by half in one metal, and made a large imaginary one real in another.", "The spectrum is that of this magnetic state, and weak moments that the real metal lacks could hide an instability.", "The dispersion's lines are in the reciprocal axes of the conventional cell, and run from Γ up to the wave that doubles the primitive cell. A point with * is interpolated, which is least sure for the lowest branches, and can make a real mode imaginary.", "A negative frequency is an imaginary one.", "The remaining notes are on the crystal's structure and ground state.", "r²SCAN can give a metal moments that are too large, or that the real one lacks, and can choose the wrong order."], "caution": "Some of these results are doubtful; see the notes after them.", "structure": {"cell": {"a": 4.143, "c": 7.948}, "sites": [["Ti", "2e", 0, 0.5, 0.5], ["Ti", "2f", 0, 0.5, 0], ["Ti", "2g", 0, 0, 0.2652], ["Ga", "2h", 0.5, 0.5, 0.2514], ["C", "1a", 0, 0, 0]], "relaxed_in": "r²SCAN", "starting_structure": "a calculated one, made by putting other elements into a structure from the Materials Project or the Crystallography Open Database and relaxing it with the learned potential PET-OMat"}, "values": {"has_imaginary_modes": true, "most_imaginary_frequency_cm-1": -21, "most_imaginary_at": "M", "highest_frequency_cm-1": 694, "optical_frequencies_at_gamma_cm-1": [142, 142, 165, 165, 165, 174, 174, 174, 185, 196, 196, 203, 226, 226, 240, 249, 249, 261, 261, 265, 281, 625, 694, 694], "frequencies_at_zone_boundary_cm-1": {"M": [-21, 61, 107, 124, 124, 137, 137, 139, 139, 162, 164, 169, 198, 198, 203, 203, 213, 220, 232, 232, 250, 289, 328, 391, 602, 623, 623], "A": [45, 90, 112, 126, 126, 133, 133, 145, 150, 152, 154, 154, 166, 166, 178, 222, 222, 234, 234, 246, 277, 286, 325, 394, 602, 632, 632], "Z": [80, 80, 89, 89, 104, 131, 166, 174, 174, 176, 176, 182, 210, 217, 217, 218, 218, 224, 251, 251, 255, 257, 257, 291, 627, 693, 693], "X": [82, 109, 128, 133, 138, 143, 153, 155, 162, 162, 176, 177, 184, 196, 207, 211, 214, 215, 227, 232, 248, 267, 273, 355, 610, 644, 685], "R": [102, 109, 111, 124, 134, 141, 145, 145, 151, 166, 175, 191, 200, 202, 206, 209, 211, 213, 222, 230, 256, 263, 279, 355, 612, 645, 686]}, "dispersion_cm-1": {"(ζ, 0, 0)": {"ζ = 0": [0, 0, 0, 142, 142, 165, 165, 165, 174, 174, 174, 185, 196, 196, 203, 226, 226, 240, 249, 249, 261, 261, 265, 281, 625, 694, 694], "ζ = 1/4*": [74, 83, 110, 119, 142, 145, 147, 166, 169, 175, 184, 187, 190, 195, 203, 223, 225, 230, 234, 244, 257, 259, 271, 307, 619, 670, 691], "ζ = 1/2": [82, 109, 128, 133, 138, 143, 153, 155, 162, 162, 176, 177, 184, 196, 207, 211, 214, 215, 227, 232, 248, 267, 273, 355, 610, 644, 685]}, "(ζ, ζ, 0)": {"ζ = 0": [0, 0, 0, 142, 142, 165, 165, 165, 174, 174, 174, 185, 196, 196, 203, 226, 226, 240, 249, 249, 261, 261, 265, 281, 625, 694, 694], "ζ = 1/4": [72, 110, 120, 135, 136, 139, 152, 155, 159, 159, 172, 182, 186, 199, 207, 218, 226, 227, 229, 244, 251, 275, 278, 325, 613, 663, 666], "ζ = 1/2": [-21, 61, 107, 124, 124, 137, 137, 139, 139, 162, 164, 169, 198, 198, 203, 203, 213, 220, 232, 232, 250, 289, 328, 391, 602, 623, 623]}, "(0, 0, ζ)": {"ζ = 0": [0, 0, 0, 142, 142, 165, 165, 165, 174, 174, 174, 185, 196, 196, 203, 226, 226, 240, 249, 249, 261, 261, 265, 281, 625, 694, 694], "ζ = 1/4*": [44, 44, 61, 121, 121, 160, 165, 172, 172, 174, 174, 183, 204, 204, 207, 225, 225, 233, 250, 250, 259, 259, 259, 287, 626, 694, 694], "ζ = 1/2": [80, 80, 89, 89, 104, 131, 166, 174, 174, 176, 176, 182, 210, 217, 217, 218, 218, 224, 251, 251, 255, 257, 257, 291, 627, 693, 693]}}, "density_of_states": {"bin_width_cm-1": 40, "percent_of_modes": [0, 3, 9, 20, 20, 20, 11, 4, 2, 1, 0, 0, 0, 0, 0, 5, 4, 2], "percent_imaginary": "<0.1"}, "mean_frequency_cm-1": null, "zero_point_energy_meV_per_atom": null, "vibrational_entropy_J_per_K_mol_atoms": null, "isochoric_heat_capacity_J_per_K_mol_atoms": null}, "ground_state": {"method": "r²SCAN", "program": "our DFT code", "energy_above_hull_meV_per_atom": 36, "magnetic_order": "antiferromagnetic"}, "notes_on_the_results": {"notes": ["Those differ slightly, which adds to the error of any difference between the runs, and can by itself fail a check.", "There are imaginary modes at 1 of the 8 wavevectors that were calculated. The lowest calculated mode is 21i cm⁻¹ at M. It has 100% of its kinetic energy on Ti, and moves the atoms mostly perpendicular to c. Ti moves furthest. So in r²SCAN the crystal would distort at 0 K, but that functional can invent such a mode in a magnetic metal. In our test it gave a stable ferromagnet (hcp Co) a mode of about 250i cm⁻¹ in two codes, where PBEsol has a real one at 266 cm⁻¹.", "The sums over the modes don't count as values, since they need every mode to be real. With every imaginary mode taken as a real one of the same size, the sums over the zone give a mean frequency of 240 cm⁻¹, a zero-point energy of 44.6 meV per atom, and at 298 K an entropy of 27.0 and a heat capacity of 21.9 J/(K·mol of atoms). The lowest gap in the spectrum runs from 394 to 602 cm⁻¹.", "The forces are those of its calculated antiferromagnetic order at 0 K."]}, "run_times": {"this_property": ["Our DFT code, r²SCAN single point, 42 runs (spin-polarised): from 44 s (9 atoms, 864 k-points) to 20 min (36 atoms, 216 k-points) on 16 vCPUs, summing to 4.3 h.", "Our DFT code, r²SCAN single point, 4 runs (36 atoms, 216 k-points, spin-polarised): 29 to 39 min each on 16 vCPUs (Intel Xeon), summing to 2.2 h.", "phonopy, phonon spectrum and thermal properties from given force constants (9 atoms): 2 s on 4 vCPUs (AMD EPYC).", "phonopy, phonon density of states from given force constants (9 atoms): 2 s on 4 vCPUs (AMD EPYC).", "phonopy, phonon dispersion from given force constants (9 atoms): 2 s on 4 vCPUs (AMD EPYC).", "Together these used 104 vCPU-hours."]}}